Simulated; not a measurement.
{"formula": "LiYGa4", "space_group": "P-6m2", "property": "surface energy and work function", "of": {"face": "(1 0 -1 0)", "terminations": ["2 Ga, with 2 Ga at 1.24 Å beneath it as cut", "LiY, with 2 Ga at 1.24 Å beneath it as cut"]}, "method": {"name": "r²SCAN on a slab", "program": "dft", "known_error": "In our r²SCAN tests, work functions were 0.2 eV too low on average and up to 0.7 (37 faces of 16 crystals), and five elements' mean surface energies within 21% of measurement; compounds' are untested."}, "notes": ["The surface stress is rough: in our test on one face of a metal, it went from 0.8 to 1.9 N/m with the mesh and the thickness.", "The cut breaks 20.2 Li–Ga (2.80 to 3.13 Å), 20.2 Y–Ga (2.92 to 3.28 Å) and 6.7 Ga–Ga (2.55 Å) bonds per nm², for the two new faces together.", "The slab's two sides differ, so its energy and stress are their means, and any pair of numbers is in the order of the terminations.", "The slab is bare and stoichiometric. A learned potential (PET-OMat) chose its cut and starting positions, from which r²SCAN relaxed it, with its middle held. A reconstruction may have been missed, and no other thickness was tried."], "structure": {"cell": {"a": 4.297, "c": 6.911}, "sites": [["Li", "1a", 0, 0, 0], ["Y", "1b", 0, 0, 0.5], ["Ga", "2h", "1/3", "2/3", 0.1891], ["Ga", "2i", "2/3", "1/3", 0.2769]], "relaxed_in": "r²SCAN", "starting_structure": "a measured one from the Crystallography Open Database", "slab": {"atoms": 24, "thickness_A": 14.9, "surface_cell": {"a": 4.3, "b": 6.91, "gamma": 90.0}}}, "values": {"mean_surface_energy_J_per_m2": 1.23, "work_function_eV": [4.31, 2.64], "mean_tensile_surface_stress_averaged_over_directions_N_per_m": 0.2, "outer_atoms_move_out_from_slab_middle_A": [{"Ga": -0.24}, {"Li": -0.14, "Y": -0.38}]}, "ground_state": {"method": "r²SCAN", "program": "dft", "energy_above_hull_meV_per_atom": 0, "magnetic_order": "none"}, "notes_on_the_results": {"notes": ["Another cut of this face gives 1.22 J/m², as the mean of its two sides."]}, "run_times": {"this_property": ["The learned potential PET-OMat, first guess at the structure, which DFT may not use (6 atoms): 7 s on 4 vCPUs (Intel Xeon).", "The learned potential PET-OMat, screening and relaxations of candidate slabs, 3 runs (at most 112 atoms): from 56 s (1 face) to 6.8 min (12 faces) on 16 vCPUs (AMD EPYC), summing to 8.7 min.", "r²SCAN relaxation in a fixed cell (12 atoms, 81 k-points, cell with vacuum, 5 steps): 14 s on 4 vCPUs (AMD EPYC 9R45).", "r²SCAN relaxation in a fixed cell, 5 runs (cell with vacuum): from 24 s (24 atoms, 54 k-points, 6 steps) to 2.6 min (60 atoms, 25 k-points, 5 steps) on 16 vCPUs, summing to 5.6 min.", "r²SCAN single point, 7 runs: from 19 s (12 atoms, 169 k-points, cell with vacuum) to 5.4 min (30 atoms, 91 k-points, cell with vacuum) on 4 vCPUs (Intel Xeon), summing to 14 min.", "r²SCAN single point, 3 runs (24 atoms, 104 k-points, cell with vacuum): 21 to 43 s each on 16 vCPUs, summing to 88 s.", "r²SCAN single point (60 atoms, 49 k-points, cell with vacuum): 7 s on one H100 GPU.", "Together these used 5.2 vCPU-hours and 7 s of an H100.", "These runs were for 6 cuts of its faces together."]}}